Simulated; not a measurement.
{"formula": "C18H8BrClF2O3", "space_group": "P-1", "property": "effective masses", "method": {"name": "r²SCAN+rVV10 without spin–orbit coupling or phonons, as the bare bands' conductivity masses, averaged over each edge's carriers at 300 K", "program": "The DFT code and BoltzTraP2 26.3.1"}, "notes": ["A carrier's mass is the harmonic mean over directions.", "The distance to the next band is the least at one k-point, among the states within 0.1 eV of the edge.", "A density-of-states mass gives the effective density of states at 300 K, and can lie under the conductivity mass where a band isn't parabolic.", "Values are capped at 50 mₑ. A heavier mass is only rough, and the interpolation's noise can make it far too light.", "Coordinates of k are in the reciprocal axes of the conventional cell.", "The remaining notes are on the crystal's structure and ground state.", "In a crystal of molecules, the gap in r²SCAN+rVV10 was typically 35 to 45% narrower than by G₀W₀ in our tests."], "caution": "Some of these results are doubtful; see the notes after them.", "values": {"electron_mass_mₑ": 1.8, "electron_masses_by_direction_mₑ": {"at 3° from a": 0.72, "at 6° from the normal to the ac plane": 3.7, "normal to the ab plane": "over 50"}, "electron_density_of_states_mass_mₑ": 3.0, "effective_density_of_conduction_states_at_300_K_per_cm3": 1.3e+20, "conduction_bottom_at": "zone-boundary point k = (0, 0, 0.5)", "distance_to_the_next_conduction_band_eV": 0.15, "hole_mass_mₑ": 14, "hole_masses_by_direction_mₑ": {"at 2° from a": 6.0, "at 8° from the normal to the ac plane": 37, "at 2° from the normal to the ab plane": "over 50"}, "hole_density_of_states_mass_mₑ": 9.5, "effective_density_of_valence_states_at_300_K_per_cm3": 7.3e+20, "valence_top_at": "zone-boundary point k = (0, 0, 0.5)", "distance_to_the_next_valence_band_eV": 0.0}, "structure": {"cell": {"a": 8.047, "b": 8.668, "c": 11.847, "alpha": 81.12, "beta": 80.05, "gamma": 68.6}, "sites": [["C", "2i", 0.0241, 0.2633, 0.0154], ["C", "2i", 0.0391, 0.7538, 0.8646], ["C", "2i", 0.0443, 0.2907, 0.2148], ["C", "2i", 0.0636, 0.7723, 0.0652], ["C", "2i", 0.0586, 0.2423, 0.5666], ["C", "2i", 0.1716, 0.3186, 0.9796], ["C", "2i", 0.1797, 0.8188, 0.8284], ["C", "2i", 0.1863, 0.9795, 0.6329], ["C", "2i", 0.1865, 0.345, 0.1775], ["C", "2i", 0.2023, 0.8304, 0.0279], ["C", "2i", 0.2467, 0.8342, 0.7038], ["C", "2i", 0.2558, -0.0011, 0.519], ["C", "2i", 0.2511, 0.3582, 0.0592], ["C", "2i", 0.2589, 0.8619, 0.9087], ["C", "2i", 0.3818, 0.7043, 0.6482], ["C", "2i", 0.3901, 0.8728, 0.4651], ["C", "2i", 0.3942, 0.9432, 0.8736], ["C", "2i", 0.4526, 0.7217, 0.5333], ["H", "2i", -0.0039, 0.2794, 0.3057], ["H", "2i", 0.0193, 0.7549, 0.1563], ["H", "2i", 0.2188, 0.3316, 0.8884], ["H", "2i", 0.2501, 0.3775, 0.2393], ["H", "2i", 0.3628, 0.4028, 0.0308], ["H", "2i", 0.446, 0.8894, 0.3761], ["H", "2i", 0.4754, 0.9375, 0.941], ["H", "2i", 0.4413, 0.3828, 0.5037], ["O", "2i", 0.0604, 0.1289, 0.6632], ["O", "2i", 0.1745, 0.1625, 0.4759], ["O", "2i", 0.4171, 0.0161, 0.7792], ["Br", "2i", 0.4767, 0.4945, 0.7348], ["Cl", "2i", 0.3065, 0.8722, 0.1308], ["F", "2i", 0.1083, 0.6859, 0.4623], ["F", "2i", 0.1066, 0.3656, 0.5907]], "relaxed_in": "r²SCAN+rVV10", "starting_structure": "a measured one from the Crystallography Open Database"}, "ground_state": {"method": "r²SCAN+rVV10", "program": "dft", "energy_above_hull_meV_per_atom": 296, "magnetic_order": "none"}, "notes_on_the_results": {"notes": ["Electrons, whose edge lies at the zone-boundary point k = (0, 0, 0.5): 0.72 mₑ at 3° from a, 3.70 at 6° from the normal to the ac plane and 590 normal to the ab plane, with a harmonic mean of 1.81. Their density-of-states mass, with all bands and valleys, is 3.02 mₑ. At the edge's own wavevector, the next band lies 0.39 eV higher. Among the states within 0.1 eV of the edge, that vertical distance falls to about 0.15 eV.", "Holes, whose edge lies at the zone-boundary point k = (0, 0, 0.5): 6.04 mₑ at 2° from a, 37.4 at 8° from the normal to the ac plane and 67 at 2° from the normal to the ab plane, with a harmonic mean of 14.5. Their density-of-states mass, with all bands and valleys, is 9.48 mₑ. At the edge's own wavevector, the next band lies 0.07 eV lower. Among the states within 0.1 eV of the edge, that vertical distance falls to zero."], "on_the_method": {"known_error": "We have no test on crystals of molecules or on bands as narrow as its holes', whose masses depend strongly on the functional, and whose real carriers often hop as small polarons."}}, "run_times": {"this_property": ["r²SCAN+rVV10 single point with band energies, 6 runs (66 atoms, 12 k-points): from 22 s (bands at 1 k-point) to 3.0 min (bands at 280 k-points) on 16 vCPUs (Intel Xeon), summing to 11 min.", "BoltzTraP2, band interpolation and Boltzmann transport (66 atoms, 8 bands, 564 irreducible k-points): 6 s on 4 vCPUs (AMD EPYC).", "Together these used 2.8 vCPU-hours."]}}